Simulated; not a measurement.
{"formula": "Li2CeThTe4", "space_group": "P2/m", "property": "electric field gradients and quadrupole couplings", "method": {"name": "r²SCAN+rVV10", "program": "dft", "known_error": "In our tests on 74 crystals, none a known magnet or with a U, 83 quadrupole couplings lay typically 10% from the measured ones, but small ones can be far off, and in four salts with nearly degenerate d orbitals Fe's Mössbauer splittings were mostly 1.6 to 3 times too large."}, "notes": ["The gradients are for atoms at rest. Vzz is the tensor's principal value of largest size. A coupling is the size of eQVzz/h, for the isotope's tabulated quadrupole moment Q (Stone, IAEA, INDC(NDS)-0833, 2021). A site's number counts its element's sites in the structure's order.", "Spin–orbit coupling is left out, which can move the gradients at and beside Ce, Th and Te. In our tests it moved some heavy elements' by next to nothing, and Bi's in Bi₂Se₃ by over half.", "We haven't compared a gradient at Th with measurement, so the known error doesn't cover it.", "The gradients are those of the magnetic state, whose order, uneven filling of the orbitals or slight distortion can give a site a gradient or an asymmetry that the structure's symmetry forbids. Where it makes a site's atoms differ, the largest is given. An NQR line leaves out the hyperfine field of that order, which would split it.", "The remaining notes are on the crystal's structure and ground state.", "r²SCAN leaves the 4f electron of trivalent Ce at the Fermi level, which can make an insulator a metal. A partly filled 4f shell has several states in r²SCAN, and a calculation can end in one that is up to 0.1 eV per atom above the lowest.", "r²SCAN+rVV10 can give a metal moments that are too large, or that the real one lacks, and can choose the wrong order."], "caution": "Some of these results are doubtful; see the notes after them.", "values": {"sites": {"Li1": {"Vzz_1e21_V_per_m2": -0.01}, "Li2": {"Vzz_1e21_V_per_m2": 0.01}, "Ce": {"Vzz_1e21_V_per_m2": null}, "Th": {"Vzz_1e21_V_per_m2": -2.82, "asymmetry": 0.08, "isotope": "229Th", "quadrupole_coupling_size_MHz": 212, "highest_NQR_line_MHz": 63.6}, "Te1": {"Vzz_1e21_V_per_m2": 0.96, "asymmetry": 0.61}, "Te2": {"Vzz_1e21_V_per_m2": -1.23, "asymmetry": 0.16}}}, "structure": {"cell": {"a": 7.559, "b": 4.389, "c": 7.646, "beta": 109.47}, "sites": [["Li", "1a", 0, 0, 0], ["Li", "1f", 0, 0.5, 0.5], ["Ce", "1e", 0.5, 0.5, 0], ["Th", "1g", 0.5, 0, 0.5], ["Te", "2m", 0.233, 0, 0.7398], ["Te", "2n", 0.2326, 0.5, 0.2476]], "relaxed_in": "r²SCAN+rVV10", "starting_structure": "a calculated one from the Alexandria database"}, "ground_state": {"method": "r²SCAN+rVV10", "program": "dft", "energy_above_hull_meV_per_atom": 55, "magnetic_order": "antiferromagnetic", "kind_of_order_is_decided_in_this_method": false}, "notes_on_the_results": {"notes": ["In 10²¹ V/m², Vzz comes out as +0.75 (asymmetry 0.79) at Ce. That isn't given as a value, since the f shell may be partly filled, and this calculation can't be relied on for which of its orbitals are filled.", "At Th, Te1 and Te2, a coarser mesh of k-points may change the gradient by up to a quarter, or by 0.04 × 10²¹ V/m² where it is small.", "At Li1 the asymmetry comes out as 1.00, and 7Li's coupling and highest NQR line as 0.0066 and 0.0038 MHz. Only Vzz is given as a value, and it shows only that the gradient is near zero, since in a metal so small a one may be mostly the k-mesh's noise.", "At Li2 the asymmetry comes out as 0.32, with Vzz at 22° to its shortest bond (to Te), and 7Li's coupling and highest NQR line as 0.01 and 0.005 MHz. Only Vzz is given as a value, and it shows only that the gradient is near zero, since in a metal so small a one may be mostly the k-mesh's noise.", "Where the asymmetry is near 1, Vzz's sign and axis say little.", "The remaining notes are on the crystal's structure and ground state.", "The magnetic order is undecided, since the states that were compared may fill their orbitals differently."]}, "run_times": {"this_property": ["r²SCAN+rVV10 single point with electric field gradients, 2 runs (16 atoms, spin-polarised): 1.8 min (210 k-points) and 3.5 min (432 k-points) on 16 vCPUs (Intel Xeon)."]}}